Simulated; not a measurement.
{"formula": "Co2Ni2Pt", "space_group": "C2/m", "property": "electric field gradients and quadrupole couplings", "method": {"name": "r²SCAN", "program": "our DFT code", "known_error": "These runs use our DFT code's usual PAW data, as the ground state did."}, "notes": ["The gradients are for atoms at rest. Vzz is the tensor's principal value of largest size. A coupling is the size of eQVzz/h, for the isotope's tabulated quadrupole moment Q (Stone, IAEA, INDC(NDS)-0833, 2021).", "Spin–orbit coupling is left out, which can move the gradients at and beside Pt. In our tests it moved some heavy elements' by next to nothing, and Bi's in Bi₂Se₃ by over half.", "We haven't compared a gradient at Pt with measurement, so the known error doesn't cover it.", "The gradients are those of the magnetic state, whose order, uneven filling of the orbitals or slight distortion can give a site a gradient or an asymmetry that the structure's symmetry forbids. Where it makes a site's atoms differ, the largest is given. An NQR line leaves out the hyperfine field of that order, which would split it.", "The remaining notes are on the crystal's structure and ground state.", "r²SCAN puts the magnetic metals Cr, Fe and Co too low in energy beside many of their compounds, so one that has been made can seem unstable, most of all where that element is among its competing phases.", "r²SCAN can give a metal moments that are too large, or that the real one lacks, and can choose the wrong order."], "caution": "Some of these results are doubtful; see the notes after them.", "structure": {"cell": {"a": 7.899, "b": 3.645, "c": 5.587, "beta": 133.14}, "sites": [["Co", "4i", 0.1934, 0, 0.596], ["Ni", "4i", 0.4039, 0, 0.2096], ["Pt", "2a", 0, 0, 0]], "relaxed_in": "r²SCAN", "starting_structure": "a calculated one from the Alexandria database"}, "values": {"sites": {"Co": {"Vzz_1e21_V_per_m2": 3.83, "asymmetry": 0.16, "isotope": "59Co", "quadrupole_coupling_size_MHz": 38.9, "highest_NQR_line_MHz": 8.31}, "Ni": {"Vzz_1e21_V_per_m2": -0.56, "asymmetry": 0.34, "isotope": "61Ni", "quadrupole_coupling_size_MHz": 2.21, "highest_NQR_line_MHz": 1.13}, "Pt": {"Vzz_1e21_V_per_m2": 1.95, "asymmetry": 0.88, "Vzz_axis": "along b"}}}, "ground_state": {"method": "r²SCAN", "program": "our DFT code", "energy_above_hull_meV_per_atom": 37, "magnetic_order": "ferromagnetic"}, "notes_on_the_results": {"notes": ["By Löwdin's projections in our DFT code, Pt's d orbitals hold 9.07 electrons, and dxy + dx²−y² − (dxz + dyz)/2 − dz² is −0.02, with z along the axis of Vzz. These counts move charge from anions to cations, so they compare only between sites with like neighbours, and to about 0.03 electron. A positive imbalance makes Vzz more positive, but uneven p orbitals, which aren't counted, often outweigh it.", "The gradient at Pt is what is left of large parts that cancel.", "The gradient at Ni is less sure than the known error says. In our repeats of gradients over 0.3 × 10²¹ V/m² that passed our other checks, our DFT code's and VASP's sizes differed by over a quarter at 17 of 48 sites of Ni, against 4% of the sites of most other elements.", "At Co and Ni, a coarser mesh of k-points may change the gradient by up to a quarter, or by 0.04 × 10²¹ V/m² where it is small.", "Where the asymmetry is near 1, Vzz's sign and axis say little."]}, "run_times": {"this_property": ["Our DFT code, r²SCAN single point with electric field gradients (5 atoms, 6,912 k-points, spin-polarised): 2.0 min on 16 vCPUs (Intel Xeon).", "Our DFT code, r²SCAN single point with electric field gradients on a coarser k-mesh as a check (5 atoms, 3,072 k-points, spin-polarised): 83 s on 16 vCPUs (Intel Xeon).", "Our DFT code, r²SCAN single point (5 atoms, 1,568 k-points, spin-polarised): 49 s on 16 vCPUs (AMD EPYC).", "Together these used 67 vCPU-minutes."]}}